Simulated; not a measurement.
{"material": "amorphous SiO₂/largely crystalline HfO₂ with an oxide layer of 50% Ga and 50% Zr", "family": "dipole layers between amorphous silica and largely crystalline hafnia", "design": {"dopant": "Zr", "codopant": "Ga", "share": 50}, "added_cations_1e14_per_cm2": {"Ga": 3.63, "Zr": 3.63}, "method": "Learned potentials made this structure. NEP89 quenched the two films, and PET-MAD relaxed them, and then, with every mass set to 25 u, melted the middle of the stack at 5000 K, held it at 3200 K for 4.5 ps, cooled it to 1400 K in 9 ps and then to 100 K, and relaxed it. r²SCAN at 500 eV (PAW, Γ point, dipole correction) then relaxed it for up to 12 steps, towards 0.12 eV/Å. Atoms tagged 0 stayed where the potentials put them, and those tagged 2 moved as one body. The undoped stacks' and crystalline oxides' values were calculated beforehand in the DFT code, with the same PAW files. A threshold shift is the vacuum step of a blank, which is the same stack with a layer of HfO₂, less this stack's.", "check_against_measurements": "This method missed its check: for six elements, differences between mean shifts were 0.32 V off, where 0.25 was allowed and predicting no change gives 0.44. That supports a large change's direction, and not its size. The other quantities are unchecked. No measured shift was compared for Ga. No measured shift was compared for Zr.", "limits": "There is no silicon channel, gate metal or fixed charge, and the layer was put at the interface by hand. The potentials have no explicit long-range electrostatics. PET-MAD's energies favour large dipoles more than r²SCAN's do, so it probably exaggerates differences between layers. The slab's free faces can set its gap. The melt's height is fixed by an assumed volume for each oxide, which the added thickness mostly repeats.", "note": "This is one small glass. Its step scatters from glass to glass by 0.6 to 1.2 V, depending on the layer, so only the mean of many is a prediction. A state's shares are as the DFT code divides it among the atoms, and another division would give other shares.", "zero_of_the_shifts": "The blank only adds HfO₂ to HfO₂, which should shift nothing, yet its vacuum step lies 0.26 ± 0.05 V from that of the stack with no layer, for an unknown cause. So the zero of these shifts is unsure by about that much, and those from the blank were mostly more negative than the measured ones.", "threshold_shift_of_all_cells_V": {"mean": 0.006, "standard_error": 0.062, "cells": 125, "mean_from_the_stack_with_no_layer": 0.278}, "r2SCAN": {"vacuum_step_hafnia_less_silica_eV": -0.978, "slab_gap_eV": 3.937, "highest_filled_state_shares": {"O": 0.96, "Si": 0.0, "Hf": 0.04, "Zr": 0.0, "Ga": 0.0}, "lowest_empty_state_shares": {"O": 0.52, "Si": 0.05, "Hf": 0.07, "Zr": 0.13, "Ga": 0.23}, "threshold_shift_V": -0.483, "largest_force_left_eV_per_angstrom": 0.118, "dopants": {"Ga": {"effective_coordination_number": 3.72, "oxygen_bond_angstrom": 1.846, "share_of_its_oxygens_on_Si": 0.42, "share_of_its_oxygens_on_Hf": 0.42}, "Zr": {"effective_coordination_number": 5.2, "oxygen_bond_angstrom": 2.071, "share_of_its_oxygens_on_Si": 0.22, "share_of_its_oxygens_on_Hf": 0.67}}, "Si_O_Si_bridges": 42, "oxygens_on_one_Si": 13, "O_O_bonds": 0}, "structure_from_the_learned_potentials": {"cell_angstrom": [10.5, 10.5, 29.0], "elements": "O Si O O O O O O O O O O O Si Si Si O O Si Si O O O O Si Si O Si Si O Si O Si O O O O Si O Si Si O O O Si O O O O O Si O O O O O O O Si O Si O Si O O Si Si Si Si O O O Hf O O Hf Hf O O O O O O O O O O O O Hf O O O Hf O Hf O O O O O O Hf O Hf O O Hf Hf Hf O O Hf O O O Hf Hf O O O O Hf O Hf Hf O Hf O Hf O Hf O O Hf Hf O O O Hf O O O Hf Zr Zr O O O O O Ga O Zr O Ga O O O O Zr Ga O O Ga O", "tags": "0110011100010000110011011111000110010011100000101001011000011110001100111112112222211121222111121121222111221121222211221121212211222112221112121111111111111111111111", "positions_angstrom": [[9.02, 7.674, 6.129], [9.658, 8.402, 11.24], [3.03, 9.716, 12.212], [6.569, 7.898, 8.738], [5.704, 0.952, 7.78], [9.034, 2.125, 18.402], [6.194, 5.415, 12.837], [2.713, 1.253, 10.273], [7.184, 9.766, 6.191], [5.627, 4.313, 5.562], [6.888, 3.154, 7.447], [10.04, 2.068, 11.755], [9.786, 10.264, 6.088], [10.114, 6.482, 6.467], [3.222, 9.884, 6.409], [6.782, 3.162, 5.819], [8.849, 4.217, 12.665], [1.88, 7.799, 13.621], [4.653, 4.762, 6.828], [9.652, 3.538, 6.103], [5.55, 6.195, 10.405], [9.918, 7.602, 12.628], [3.261, 10.345, 7.961], [5.88, 2.405, 9.833], [4.98, 5.903, 11.909], [1.658, 7.862, 9.708], [1.848, 9.454, 9.718], [0.276, 7.534, 13.994], [9.175, 4.836, 8.725], [6.327, 1.685, 5.328], [5.993, 0.391, 6.256], [6.849, 10.298, 9.751], [0.319, 2.101, 18.234], [0.166, 2.249, 5.962], [3.303, 5.57, 6.404], [2.448, 7.354, 11.023], [5.41, 5.811, 7.794], [2.508, 6.942, 6.821], [6.671, 2.636, 14.763], [6.335, 1.041, 10.616], [7.603, 8.941, 9.358], [2.224, 7.022, 8.413], [3.272, 8.268, 6.328], [9.987, 6.098, 8.059], [8.67, 9.215, 6.619], [1.891, 0.118, 5.787], [8.152, 8.203, 10.698], [4.352, 3.371, 7.665], [7.576, 1.399, 11.561], [10.084, 5.055, 5.656], [0.534, 0.724, 6.491], [9.789, 4.305, 10.158], [1.067, 7.062, 6.109], [2.015, 2.222, 18.672], [3.85, 4.758, 11.808], [8.748, 9.251, 8.241], [8.274, 3.358, 5.247], [9.363, 3.619, 7.686], [5.638, 2.512, 8.253], [5.03, 0.606, 11.454], [9.044, 0.84, 12.076], [4.353, 7.306, 12.64], [10.051, 3.727, 11.694], [4.597, 10.316, 5.688], [0.81, 0.624, 8.12], [6.348, 6.304, 8.994], [3.433, 0.699, 11.648], [2.943, 8.075, 12.376], [2.168, 0.381, 9.01], [7.698, 5.417, 8.989], [0.49, 1.403, 16.753], [0.092, 7.73, 10.104], [10.294, 7.685, 18.567], [9.776, 10.029, 11.412], [7.406, 8.935, 20.135], [1.996, 0.819, 23.32], [2.307, 0.159, 19.684], [9.015, 3.53, 15.563], [3.745, 7.218, 23.752], [3.745, 10.025, 23.693], [7.244, 10.027, 23.7], [7.247, 1.968, 23.751], [3.746, 4.775, 23.698], [6.918, 0.799, 19.499], [9.225, 9.474, 17.964], [3.944, 3.629, 20.043], [8.985, 4.822, 21.744], [2.193, 9.884, 17.927], [8.994, 7.543, 21.936], [8.994, 0.821, 23.323], [5.494, 10.07, 21.739], [5.348, 4.874, 18.126], [2.853, 4.6, 17.265], [5.532, 9.538, 19.504], [7.81, 0.477, 16.111], [1.996, 6.07, 23.325], [10.07, 8.553, 15.046], [0.448, 6.085, 14.774], [8.984, 10.07, 21.738], [0.877, 6.548, 17.267], [7.243, 4.778, 23.706], [5.494, 4.822, 21.743], [5.496, 0.82, 23.324], [7.169, 3.549, 20.126], [5.598, 2.345, 19.446], [3.0, 6.051, 19.521], [3.745, 1.966, 23.75], [0.246, 3.406, 22.224], [6.69, 6.238, 17.036], [2.066, 4.263, 19.271], [1.993, 4.817, 21.742], [0.166, 8.862, 20.11], [3.747, 8.655, 22.222], [1.996, 2.291, 21.933], [5.496, 7.543, 21.939], [1.993, 10.066, 21.737], [4.867, 5.839, 19.771], [9.033, 4.274, 19.524], [0.243, 10.025, 23.69], [0.246, 7.218, 23.75], [6.649, 8.153, 15.926], [9.666, 6.113, 19.475], [0.246, 8.655, 22.22], [8.015, 4.666, 17.687], [7.245, 3.411, 22.227], [8.839, 10.487, 19.68], [7.247, 7.219, 23.753], [3.746, 3.406, 22.224], [0.304, 3.576, 20.204], [7.854, 2.441, 16.737], [0.247, 1.966, 23.749], [8.994, 6.072, 23.328], [5.498, 2.293, 21.938], [5.894, 2.499, 17.445], [8.491, 8.995, 16.162], [5.496, 6.071, 23.328], [8.996, 2.294, 21.936], [0.244, 4.776, 23.696], [5.827, 7.285, 18.714], [4.495, 3.754, 16.447], [4.235, 0.888, 19.641], [1.995, 7.54, 21.935], [5.431, 0.035, 14.408], [7.245, 8.66, 22.224], [2.354, 6.042, 15.884], [4.737, 9.053, 15.927], [3.176, 1.798, 12.876], [0.198, 3.89, 17.88], [0.244, 0.893, 19.504], [8.619, 0.39, 13.577], [3.816, 7.294, 16.093], [2.657, 4.027, 12.916], [2.961, 10.108, 15.261], [9.671, 5.296, 16.41], [8.138, 5.954, 15.228], [3.843, 1.028, 14.441], [3.72, 8.913, 20.149], [3.065, 4.527, 14.661], [8.71, 7.162, 17.258], [3.488, 2.018, 15.951], [7.446, 4.501, 14.038], [2.143, 0.66, 16.605], [5.184, 9.847, 17.571], [5.808, 5.006, 15.644], [7.069, 0.884, 14.372], [1.008, 4.148, 12.246]]}, "structure_after_r2SCAN": {"cell_angstrom": [10.5, 10.5, 29.0], "elements": "O Si O O O O O O O O O O O Si Si Si O O Si Si O O O O Si Si O Si Si O Si O Si O O O O Si O Si Si O O O Si O O O O O Si O O O O O O O Si O Si O Si O O Si Si Si Si O O O Hf O O Hf Hf O O O O O O O O O O O O Hf O O O Hf O Hf O O O O O O Hf O Hf O O Hf Hf Hf O O Hf O O O Hf Hf O O O O Hf O Hf Hf O Hf O Hf O Hf O O Hf Hf O O O Hf O O O Hf Zr Zr O O O O O Ga O Zr O Ga O O O O Zr Ga O O Ga O", "tags": "0110011100010000110011011111000110010011100000101001011000011110001100111112112222211121222111121121222111221121222211221121212211222112221112121111111111111111111111", "positions_angstrom": [[9.02, 7.674, 6.129], [9.727, 8.44, 11.188], [3.142, 9.809, 12.141], [6.569, 7.898, 8.738], [5.704, 0.952, 7.78], [9.375, 2.459, 18.291], [6.396, 5.574, 12.765], [2.768, 1.283, 10.225], [7.184, 9.766, 6.191], [5.627, 4.313, 5.562], [6.888, 3.154, 7.447], [10.181, 2.108, 11.644], [9.786, 10.264, 6.088], [10.114, 6.482, 6.467], [3.222, 9.884, 6.409], [6.782, 3.162, 5.819], [9.05, 4.284, 12.612], [2.096, 7.928, 13.589], [4.653, 4.762, 6.828], [9.652, 3.538, 6.103], [5.57, 6.245, 10.384], [10.073, 7.714, 12.594], [3.261, 10.345, 7.961], [5.967, 2.433, 9.816], [5.113, 5.988, 11.912], [1.701, 7.87, 9.709], [1.845, 9.468, 9.724], [0.485, 7.686, 13.92], [9.175, 4.836, 8.725], [6.327, 1.685, 5.328], [5.993, 0.391, 6.256], [6.882, 10.304, 9.743], [0.665, 2.447, 18.09], [0.166, 2.249, 5.962], [3.303, 5.57, 6.404], [2.543, 7.415, 11.008], [5.41, 5.811, 7.794], [2.508, 6.942, 6.821], [6.905, 2.87, 14.662], [6.434, 1.075, 10.6], [7.612, 8.933, 9.36], [2.224, 7.022, 8.413], [3.272, 8.268, 6.328], [9.987, 6.098, 8.059], [8.67, 9.215, 6.619], [1.891, 0.118, 5.787], [8.204, 8.222, 10.698], [4.352, 3.371, 7.665], [7.699, 1.417, 11.523], [10.084, 5.055, 5.656], [0.534, 0.724, 6.491], [9.869, 4.332, 10.113], [1.067, 7.062, 6.109], [2.359, 2.574, 18.526], [4.022, 4.817, 11.817], [8.748, 9.251, 8.241], [8.274, 3.358, 5.247], [9.363, 3.619, 7.686], [5.638, 2.512, 8.253], [5.125, 0.683, 11.439], [9.193, 0.889, 11.998], [4.513, 7.419, 12.582], [10.208, 3.764, 11.625], [4.597, 10.316, 5.688], [0.81, 0.624, 8.12], [6.348, 6.304, 8.994], [3.528, 0.795, 11.599], [3.108, 8.179, 12.309], [2.168, 0.381, 9.01], [7.698, 5.417, 8.989], [0.812, 1.722, 16.618], [0.137, 7.704, 10.077], [10.644, 8.052, 18.388], [9.858, 10.068, 11.304], [7.755, 9.311, 19.978], [2.35, 1.22, 23.17], [2.644, 0.521, 19.54], [9.243, 3.814, 15.488], [4.099, 7.619, 23.602], [4.098, 10.426, 23.543], [7.597, 10.428, 23.55], [7.6, 2.369, 23.601], [4.099, 5.176, 23.548], [7.262, 1.175, 19.321], [9.559, 9.816, 17.795], [4.273, 4.009, 19.901], [9.339, 5.223, 21.594], [2.481, 10.186, 17.814], [9.348, 7.944, 21.787], [9.348, 1.222, 23.173], [5.848, 10.471, 21.589], [5.647, 5.209, 17.983], [3.167, 4.903, 17.131], [5.874, 9.918, 19.354], [8.089, 0.773, 16.035], [2.349, 6.471, 23.175], [10.377, 8.769, 14.953], [0.675, 6.228, 14.654], [9.338, 10.472, 21.589], [1.199, 6.881, 17.085], [7.597, 5.179, 23.556], [5.848, 5.223, 21.594], [5.85, 1.221, 23.174], [7.511, 3.928, 19.988], [5.93, 2.708, 19.352], [3.336, 6.415, 19.33], [4.099, 2.367, 23.6], [0.6, 3.807, 22.075], [6.993, 6.54, 16.897], [2.406, 4.624, 19.109], [2.347, 5.218, 21.592], [0.483, 9.222, 19.95], [4.101, 9.057, 22.072], [2.35, 2.692, 21.783], [5.849, 7.944, 21.789], [2.346, 10.467, 21.587], [5.194, 6.198, 19.614], [9.377, 4.633, 19.398], [0.597, 10.426, 23.54], [0.6, 7.619, 23.6], [6.952, 8.447, 15.803], [10.068, 6.451, 19.283], [0.6, 9.056, 22.071], [8.32, 5.005, 17.599], [7.599, 3.812, 22.078], [9.195, 10.845, 19.516], [7.6, 7.62, 23.603], [4.1, 3.808, 22.074], [0.654, 3.937, 20.048], [8.135, 2.711, 16.672], [0.601, 2.368, 23.6], [9.348, 6.473, 23.178], [5.851, 2.694, 21.789], [6.186, 2.833, 17.345], [8.786, 9.292, 16.017], [5.85, 6.472, 23.178], [9.349, 2.696, 21.786], [0.598, 5.177, 23.546], [6.183, 7.615, 18.568], [4.796, 4.035, 16.321], [4.572, 1.252, 19.49], [2.349, 7.941, 21.785], [5.712, 0.257, 14.294], [7.599, 9.061, 22.075], [2.641, 6.312, 15.729], [5.026, 9.302, 15.817], [3.314, 1.933, 12.798], [0.521, 4.207, 17.714], [0.597, 1.246, 19.363], [8.85, 0.497, 13.536], [4.153, 7.517, 15.927], [2.798, 4.094, 12.882], [3.248, 10.348, 15.153], [9.951, 5.593, 16.314], [8.421, 6.232, 15.112], [4.144, 1.256, 14.335], [4.075, 9.287, 20.001], [3.294, 4.737, 14.556], [9.026, 7.49, 17.128], [3.808, 2.275, 15.821], [7.691, 4.732, 13.978], [2.439, 0.935, 16.47], [5.478, 10.172, 17.425], [6.117, 5.265, 15.52], [7.328, 1.128, 14.302], [1.185, 4.167, 12.129]]}, "run_times": ["melt and quench of 2 cells with the learned potential PET-MAD, 64 runs (166 atoms): 2,154 to 4,766 s each on 4 vCPUs (AMD EPYC, Intel Xeon).", "r²SCAN relaxation, 128 runs (166 atoms): 99 to 749 s each on 16 vCPUs (AMD EPYC, Intel Xeon).", "HSE06 single point, 4 runs (166 atoms): 464 to 892 s each on 16 vCPUs (AMD EPYC, Intel Xeon)."]}